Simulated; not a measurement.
{"formula": "Rh3Ir2Pt3", "space_group": "Immm", "property": "electric field gradients and quadrupole couplings", "method": {"name": "r²SCAN", "program": "dft", "known_error": "In our tests on 74 crystals, 83 quadrupole couplings of various elements lay typically 10% from the measured ones, and within 25% four times in five, though small ones can be far off."}, "notes": ["Spin–orbit coupling is left out, which can move the gradients at and beside Ir and Pt. In our tests it moved some heavy elements' by next to nothing, and Bi's in Bi₂Se₃ by over half."], "caution": "Some of these results are doubtful; see the notes after them.", "structure": {"cell": {"a": 3.858, "b": 3.86, "c": 15.495}, "sites": [["Rh", "2a", 0, 0, 0], ["Rh", "4j", 0.5, 0, 0.3712], ["Ir", "4i", 0, 0, 0.2503], ["Pt", "2c", 0.5, 0.5, 0], ["Pt", "4j", 0.5, 0, 0.1267]], "relaxed_in": "r²SCAN", "starting_structure": "a calculated one from the Alexandria database"}, "values": {"sites": null}, "ground_state": {"method": "r²SCAN", "program": "dft", "energy_above_hull_meV_per_atom": 35, "magnetic_order": "none"}, "notes_on_the_results": {"notes": ["The gradients are for atoms at rest. Vzz is the tensor's principal value of largest size, in 10²¹ V/m², and η its asymmetry. C_Q is the size of eQVzz/h, for ¹⁹¹Ir, which has spin 3/2 and Q = +816 mb (Stone, IAEA, INDC(NDS)-0833, 2021). A site's number counts its element's sites in the structure's order. None is given as a value, since a gradient at Ir didn't settle.", "The gradient at Ir didn't settle, since its Vzz of about +0.70 changes by 0.27 on a coarser mesh of k-points.", "Vzz at other sites: Rh1 −0.34, Rh2 +0.14, Pt1 +2.12, Pt2 −1.14. Vzz at Rh1 is unsure, since it changes much with the k-points.", "At another element's site that isn't called unsure, a coarser mesh of k-points may change the gradient by up to a quarter, or by 0.04 × 10²¹ V/m² where it is small."]}, "run_times": {"this_property": ["r²SCAN single point with electric field gradients, 2 runs (8 atoms, 800 eV cutoff): 46 s (1,728 k-points) and 84 s (3,456 k-points) on 16 vCPUs (AMD EPYC)."]}}